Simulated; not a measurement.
{"formula": "MgZr3Zn4", "space_group": "I4/mmm", "property": "optical response and colour of a metal", "method": {"name": "r²SCAN", "program": "dft", "known_error": "In our tests on 21 metals, its reflectance near 633 nm missed the measured one by 4 percentage points in the median, but by 19 to 28 in copper, TiN and AuAl₂, and in an earlier test by 38 in VN."}, "notes": ["The spectrum is that of independent particles, without local fields or spin–orbit coupling. The free electrons' damping isn't calculated, but taken as 0.1 eV. The transitions between bands are smeared by 0.1 eV, and their lifetimes, which would smooth peaks and dips, are left out.", "A reflectance is a flat surface's at normal incidence, and the colour is that of its mirror reflection in daylight. They and ε are means over polarisations. The film is free-standing and has that mean ε, and the sunlight is AM1.5G. The sphere is far smaller than the wavelength, and a value for a range is a mean over photon energy. The dip is the lowest clear local minimum from 390 to 750 nm, and its place is only rough.", "The lowest plasmon is taken as the first energy at which ε₁ rises through zero with an ε₂ under 2, or under 5 if that zero is sharp. The strongest peak of energy loss can lie far higher. Over 8 eV ε₁ often grazes zero, so the plasmon can be many eV wide, and another zero could have counted. Its energy hasn't been tested against measurement."], "structure": {"cell": {"a": 4.588, "c": 13.595}, "sites": [["Mg", "2a", 0, 0, 0], ["Zr", "2b", 0, 0, 0.5], ["Zr", "4e", 0, 0, 0.2454], ["Zn", "8g", 0, 0.5, 0.1205]], "relaxed_in": "r²SCAN", "starting_structure": "a calculated one from the Alexandria database"}, "values": {"unscreened_plasma_energy_of_free_electrons_eV": 2.87, "least_unscreened_plasma_energy_over_polarisations_eV": 2.43, "polarisation_of_plasmon_and_onset": "across c", "lowest_plasmon_eV": 14.91, "interband_onset_eV": null, "reflectance_percent": {"450 nm": 52, "550 nm": 54, "633 nm": 54, "650 nm": 54}, "permittivity_at_633_nm": {"ε1": 3.0, "ε2": 23}, "dip_in_reflectance": {"wavelength_nm": 460, "reflectance_percent": 51}, "interband_ε2": {"0.5 eV": 53, "0.75 eV": 36, "1 eV": 28, "1.25 eV": 28, "1.5 eV": 24, "2 eV": 22, "3 eV": 17, "5 eV": 6.9}, "colour_CIELAB": {"L*": 78, "a*": -1, "b*": 1, "C*": 2}, "sunlight_absorbed_by_an_opaque_piece_percent": 44, "daylight_through_a_10_nm_film_percent": 21, "width_of_hyperbolic_range_eV": 0.0, "absorption_of_a_small_sphere_in_water_um2_per_um3": {"400 to 700 nm": 13, "700 to 1350 nm": 5.1}, "mean_interband_ε2_from_800_to_2500_nm": 32}, "ground_state": {"method": "r²SCAN", "program": "dft", "energy_above_hull_meV_per_atom": 12, "magnetic_order": "none"}, "notes_on_the_results": {"notes": ["The free electrons' plasma energy is 2.87 eV (3.1 across c and 2.4 along c). The plasmon is given for light polarised across c, where the crystal conducts best. That polarisation's ε₁ first rises through zero at 1.04 eV, but with an ε₂ of 29 that is too damped to count as a plasmon. The lowest zero that is sharp, or has little loss, is the plasmon at 14.91 eV.", "Up to 8 eV, the mean ε₂ of the transitions between bands has a local peak of 9.1 at 5.4 eV. For light polarised across c, the ε₂ of the transitions between bands is already over 1 at 0.3 eV, the lowest energy that is looked at, so no onset is given. A clear window, in which it stays under 1 just above the plasmon, is looked for only where the plasmon lies under 5 eV.", "At 633 nm, by axis, ε is 4.6 + 22i across c and −0.25 + 24i along c. Depending on the polarisation, it reflects 52% across c and 57% along c, a contrast of 5 points.", "Between 0.5 and 5 eV, a small sphere of it in water absorbs with its most prominent peak at 4.87 eV, where its cross-section for each volume is 64 μm² per μm³ and ε is −1.6 + 6.6i for the polarisation that absorbs most. The sphere's plasmon needs ε₁ near −3.5 and a small ε₂.", "From 4.37 eV to 5.02 eV, ε₁ is negative for one polarisation and positive for another, and that is the widest of several such stretches. But to count as hyperbolic it has to be larger in size than ε₂ in both, and no such range is 0.05 eV wide. Within that stretch it comes nearest at 4.86 eV, where ε is −1.6 + 6.7i across c and 1.7 + 6.9i along c."]}, "run_times": {"this_property": ["r²SCAN single point with independent-particle optics (8 atoms, 400 k-points, 58 empty bands): 11 min on 4 vCPUs (AMD EPYC)."]}}